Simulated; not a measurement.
{"formula": "La4PtAu", "space_group": "P2_1/m", "property": "plasma frequency and Fermi velocity", "method": {"name": "r²SCAN", "program": "The DFT code and BoltzTraP2 26.3.1", "known_error": "In our tests on 28 metals, its plasma frequencies missed the measured ones by 13% in the median and were mostly too high, most of all in the magnets Fe and FeSn, at 1.7 and 2.6 times the measured."}, "notes": ["BoltzTraP2 interpolated the bands from 3222 irreducible k-points. The sums over the Fermi surface are at 300 K, without spin–orbit coupling. The plasma frequency is Drude's, unscreened. All electrons are taken to have one mean free path λ, which isn't calculated. Correlations that make electrons heavier are left out.", "These are the figures of the magnetic order that is given, and can change much with that order."], "caution": "The crystal's structure or ground state is in some doubt; see the notes after the results.", "structure": {"cell": {"a": 6.667, "b": 7.353, "c": 8.121, "beta": 107.91}, "sites": [["La", "2e", 0.0675, 0.25, 0.4012], ["La", "2e", 0.0686, 0.25, 0.8825], ["La", "4f", 0.4945, 0.0018, 0.2596], ["Pt", "2e", 0.7229, 0.25, 0.5554], ["Au", "2e", 0.7192, 0.25, 0.0556]], "relaxed_in": "r²SCAN", "starting_structure": "a calculated one from the Alexandria database"}, "values": {"plasma_frequency_eV": 2.36, "rms_fermi_velocity_1e5_m_per_s": 2.65, "resistivity_times_mean_free_path_1e-16_ohm_m2": 25.6, "lowest_plasma_frequency_eV": 2.04, "highest_plasma_frequency_eV": 2.65, "resistivity_times_mean_free_path_along_best_axis_1e-16_ohm_m2": 19.5, "resistivity_times_mean_free_path_along_worst_axis_1e-16_ohm_m2": 31.6}, "ground_state": {"method": "r²SCAN", "program": "dft", "energy_above_hull_meV_per_atom": 36, "magnetic_order": "antiferromagnetic"}, "notes_on_the_results": {"notes": ["The plasma frequency is 2.65 eV at 8° from the normal to the ab plane, 2.34 along b and 2.04 at 8° from a, with a root mean square of 2.36. On their own k-mesh, these sums have 0.96 states per eV and atom at the Fermi level.", "The resistivity times λ is 19.5 × 10⁻¹⁶ Ω m² at 5° from the normal to the ab plane, 29.2 along b and 31.6 at 5° from a, with a harmonic mean of 25.6.", "The remaining notes are on the crystal's structure and ground state.", "Only some starts reach its moments, and DFT often gives such a metal moments that the real one lacks, so this one's may not be real."]}, "run_times": {"this_property": ["r²SCAN single point with band energies, 14 runs (12 atoms, 252 k-points, spin-polarised): from 3.0 min (bands at 65 k-points) to 5.8 min (bands at 645 k-points) on 16 vCPUs (AMD EPYC), summing to 63 min.", "BoltzTraP2, band interpolation and Boltzmann transport, 4 runs (12 atoms, 18 bands): from 4 s (65 irreducible k-points) to 10 s (1,157 irreducible k-points) on 4 vCPUs (Intel Xeon), summing to 25 s.", "BoltzTraP2, band interpolation and Boltzmann transport (12 atoms, 18 bands, 3,222 irreducible k-points): 40 s on 32 vCPUs (AMD EPYC).", "Together these used 17 vCPU-hours."]}}